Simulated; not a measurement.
{"formula": "SnO", "space_group": "Pmn2_1", "property": "point defect", "of": {"defect": "interstitial H"}, "method": {"name": "HSE06 supercell at one k-point, with the atoms held where r²SCAN+rVV10 left them after a search in PBEsol, and corrected for its size", "program": "VASP 6.6.1, with our DFT code for the band gap and the permittivities, and pydefect 0.10.1 for the correction", "known_error": "Hydrogen's levels were 0.09 eV from measured ones on average in eight semiconductors."}, "notes": ["Charges from +1 to −1 were calculated, in a supercell of 48 atoms whose images lie 9.9 Å apart. There, at one mean-value k-point, away from Γ, VASP relaxed twelve defect structures with PBEsol, and then, with r²SCAN+rVV10, the best at each charge that the defect held. A relaxation stops, often at its first step in the second functional, once it is predicted to gain under 4 meV more in the first or 8 meV in the second, and that gain is counted. One that runs out of steps may have up to 50 meV left. The size correction (after Kumagai and Oba) uses a static permittivity of 9.5 to 13.9 by axis.", "Only the nearest neighbours are listed, so longer bonds may be left out.", "The remaining notes are on the crystal's structure and ground state.", "A real form can lie above another if it is made at high pressure or temperature. DFT can also misrank two forms, as r²SCAN puts rutile above anatase, and hcp Co above bcc.", "The gap in r²SCAN+rVV10 is typically 20 to 30% too narrow, by our tests."], "caution": "The crystal's structure or ground state is in some doubt; see the notes after the results.", "structure": {"cell": {"a": 3.303, "b": 5.757, "c": 4.001}, "sites": [["Sn", "2a", 0, 0.2295, 0], ["O", "2a", 0, 0.8936, 0.2156]], "relaxed_in": "r²SCAN+rVV10", "starting_structure": "a calculated one from the Materials Project"}, "values": {"host_band_gap_eV": 2.08, "stable_charges": [1, -1], "transition_levels": [{"charges": "+1/-1", "above_valence_band_eV": 1.66, "below_conduction_band_eV": 0.43}]}, "ground_state": {"method": "r²SCAN+rVV10", "program": "our DFT code", "energy_above_hull_meV_per_atom": 130, "magnetic_order": "none"}, "notes_on_the_results": {"notes": ["VASP then ran HSE06 on three of the defect's structures and on the perfect cell, with the atoms held. Those are the states that were stable in r²SCAN or might become so, and the hybrid hasn't tested any other charge. The valence-band top is the perfect cell's highest level, moved by r²SCAN's step from its k-point to the true top, and the gap of 2.1 eV is HSE06's by our DFT code. These values leave out spin–orbit coupling, which narrows the ground state's gap by 0.08 eV.", "As the Fermi level rises through the gap, the defect's charge goes from +1 to −1. (+1/−1) lies 1.66 eV above the valence-band top and 0.43 eV below the conduction-band bottom. It takes more than one electron at once (negative U), and there the charge 0 lies 0.39 eV higher by a hydrogen-like estimate.", "Counting from the valence-band top, the study from r²SCAN+rVV10's energies, in the same gap, has (+1/−1) at 1.55 eV.", "At a charge of +1, it has 1 O at 0.98 Å. At a charge of −1, it has 2 Sn at 1.94 to 2.06 Å.", "The remaining notes are on the crystal's structure and ground state.", "Another structure of this formula, a measured one (COD 1100021) in space group P4/nmm, lies 91 meV per atom below the crystal."]}, "run_times": {"this_property": ["Our DFT code, r²SCAN single point, 2 runs (4 atoms): 3 s (120 k-points) and 7 s (490 k-points) on 4 vCPUs (Intel Xeon 6975P-C).", "Our DFT code, r²SCAN single point with band energies, 3 runs (4 atoms, 120 k-points): from 3 s (bands at 20 k-points) to 8 s (bands at 151 k-points) on 4 vCPUs, summing to 15 s.", "Our DFT code, HSE06 single point with band energies (4 atoms, 120 k-points, bands at 5 k-points): 32 s on 16 vCPUs (AMD EPYC).", "Our DFT code, r²SCAN single point with band energies (4 atoms, 315 k-points, bands at 4 k-points): 5 s on 4 vCPUs (AMD EPYC).", "Our DFT code, r²SCAN DFPT Γ-point phonons, permittivity and Born charges with their ground state (4 atoms, 180 k-points, further k-points of its own for the field's response): 30 s on 4 vCPUs (Intel Xeon 6975P-C).", "pydefect, finite-size charge corrections, 14 runs: 2 to 4 s each on 4 vCPUs, summing to 32 s.", "Its runs, timed or not, include those on the perfect crystal, and the semilocal search for the defect's structures."]}}